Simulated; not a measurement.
{"formula": "Cs2BrClF8", "space_group": "Immm", "property": "relaxed structure and formation energy", "method": {"name": "r²SCAN", "program": "dft", "known_error": "On oxides and halides in our tests, it missed measured formation enthalpies by 0.07 eV per atom and volumes by 1% on average. Its competing phases and elements may have used any of our builds. Put on one zero, their energies agreed within 0.13 meV per atom in nine of ten, but about one magnetic run in fifty ended in another state."}, "notes": ["A learned potential took the relaxation's first steps, and DFT finished it. No distortion of lower symmetry was looked for, except any that an order of spins or orbitals brings, so the crystal may be unstable against one.", "The hull is built from a list of measured and predicted phases of these elements, in the same method. Most of those were relaxed by a learned potential and then loosely by DFT, which in a few left the potential's cell as it was.", "A label such as F1 counts that element's sites, in the structure's order.", "The formation energy is relative to bcc Cs, solid Br₂, Cl₂ molecules and F₂ molecules.", "Our list of phases has no other structure of this formula, so none was compared.", "The gap of a halide in r²SCAN is typically 25 to 35% too narrow, by our tests."], "values": {"formation_energy_eV_per_atom": -1.655, "energy_above_hull_meV_per_atom": 23, "cohesive_energy_eV_per_atom": 2.57, "band_gap_eV": 3.83, "gap_is_direct": false, "least_direct_gap_eV": 3.85, "density_g_per_cm3": 3.86, "volume_Å3_per_atom": 19.12, "magnetic_order": "none", "dimensions_of_bonding": 3, "is_polar": false, "nearest_neighbours_Å": {"Cl–F": 1.82, "Br–F": 1.9, "Cs–F": 3.03}, "neighbours": {"Cs": "12 F at 3.03 to 3.49 Å [distorted CsF₁₂ anticuboctahedron]", "Br": "4 F (2 at 1.90 and 2 at 1.93 Å) [BrF₄ square]", "Cl": "4 F at 1.82 Å", "F1": "1 Br at 1.90 Å and 2 Cs at 3.03 Å", "F2": "1 Br at 1.93 Å and 4 Cs (2 at 3.16 and 2 at 3.49 Å)", "F3": "1 Cl at 1.82 Å and 3 Cs (1 at 3.04 and 2 at 3.32 Å)"}, "shortest_distances_of_other_pairs_Å": {"Cs–Cl": 3.81}, "lowest_mixture_of_other_formulas": [{"formula": "CsBrF6", "space_group": "R-3", "share_of_atoms": 0.667, "formation_energy_eV_per_atom": -1.589, "structure_is_from": "the Materials Project"}, {"formula": "CsClF2", "space_group": "R-3m", "share_of_atoms": 0.333, "formation_energy_eV_per_atom": -1.855, "structure_is_from": "Alexandria"}], "energy_above_that_mixture_meV_per_atom": 23}, "structure": {"cell": {"a": 5.525, "b": 6.833, "c": 12.156}, "sites": [["Cs", "4i", 0, 0, 0.2839], ["Br", "2b", 0, 0.5, 0.5], ["Cl", "2d", 0.5, 0, 0.5], ["F", "4h", 0, 0.2215, 0.5], ["F", "4j", 0.5, 0, 0.1584], ["F", "8l", 0, 0.3138, 0.1069]], "relaxed_in": "r²SCAN", "before_relaxation": {"source": "a calculated one, made by putting other elements into a structure from the Materials Project or the Crystallography Open Database and relaxing it with the learned potential PET-OMat", "space_group": "Immm", "cell": {"a": 5.896, "b": 6.946, "c": 12.241}, "sites": [["Cs", "4i", 0, 0, 0.281], ["Br", "2b", 0, 0.5, 0.5], ["Cl", "2d", 0.5, 0, 0.5], ["F", "4h", 0, 0.2223, 0.5], ["F", "4j", 0.5, 0, 0.159], ["F", "8l", 0, 0.3144, 0.1072]]}}, "notes_on_the_results": {"notes": ["No moments survive from a start with parallel spins.", "The band gap is indirect, from the zone-boundary point k = (0, 0, 1) to Γ. The least direct gap lies at the zone-boundary point k = (0, 0, 1). Here k is in the reciprocal axes of the conventional cell."]}, "run_times": {"relaxation_and_ground_state": ["r²SCAN single point, 2 runs (12 atoms): 16 s (48 k-points, spin-polarised) and 16 s (160 k-points) on 4 vCPUs (Intel Xeon).", "r²SCAN relaxation (12 atoms, 48 k-points, 5 steps): 13 s on 4 vCPUs (Intel Xeon).", "r²SCAN single point with band energies, 2 runs (12 atoms, 48 k-points): 7 s (bands at 8 k-points) and 21 s (bands at 62 k-points) on 4 vCPUs (Intel Xeon).", "Together these used 4.9 vCPU-minutes."]}}